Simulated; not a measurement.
{"formula": "Li2WO4", "space_group": "R-3", "property": "relaxed structure and ground state", "method": {"name": "PBEsol", "program": "dft", "in_general": "The crystal is relaxed with density functional theory in a plane-wave PAW code, using PBEsol, a GGA functional, with spin. DFT starts from a learned potential's guess (PET-MAD or PET-OMat) where that lies near the starting structure, and from the starting structure too where the guess goes far. A few collinear magnetic orders are tried wherever a moment survives, and the relaxation keeps the starting symmetry unless such an order lowers it. All this is at 0 K, for perfectly ordered crystals, without zero-point energy, spin–orbit coupling, a Hubbard U or long-range dispersion forces."}, "values": {"volume_Å3_per_atom": 13.56, "density_g_per_cm3": 4.58, "formation_energy_eV_per_atom": -2.282, "band_gap_eV": 5.15, "least_direct_gap_eV": 5.2, "magnetic_order": "none"}, "structure": {"cell": {"a": 14.358, "c": 9.57}, "sites": [["Li", "18f", 0.0195, 0.2115, 0.4135], ["Li", "18f", 0.0243, 0.2151, 0.0849], ["W", "18f", 0.0205, 0.2157, 0.7495], ["O", "18f", 0.0008, 0.3285, 0.7478], ["O", "18f", 0.0916, 0.2167, 0.9035], ["O", "18f", 0.0886, 0.2143, 0.5944], ["O", "18f", 0.098, 0.207, 0.2494]], "relaxed_in": "PBEsol", "starting_structure": "a measured one from the Crystallography Open Database", "before_relaxation": {"space_group": "R-3", "cell": {"a": 14.361, "c": 9.602}, "sites": [["Li", "18f", 0.014, 0.205, 0.409], ["Li", "18f", 0.027, 0.214, 0.089], ["W", "18f", 0.0204, 0.2157, 0.7493], ["O", "18f", 0.001, 0.3285, 0.7498], ["O", "18f", 0.0909, 0.2147, 0.9007], ["O", "18f", 0.097, 0.2205, 0.5972], ["O", "18f", 0.0995, 0.2112, 0.25]]}}, "measured": ["Measured at an unlisted temperature: a = 14.361 Å and c = 9.602 Å (Zachariasen and Plettinger, Acta Crystallographica 14, 229, 1961; COD 2310515). The relaxed volume is 0.4% smaller. In the measured cell, the relaxed fractional coordinates put every atom within 0.12 Å of its measured place."], "notes_on_the_results": {"notes": ["Relaxed Li₂WO₄: space group R-3, 42 atoms in the primitive cell, 13.56 Å³ per atom, 4.58 g/cm³", "Neighbours: Li1 and Li2 have 4 O at 1.93 to 1.99 Å [LiO₄ tetrahedron, angles 100 to 116°]. W has 4 O (3 at 1.78 and 1 at 1.79 Å) [WO₄ tetrahedron]. O1, O2, O3 and O4 have 1 W at 1.78 to 1.79 Å and 2 Li at 1.93 to 1.99 Å. The shortest Li–Li distance is 3.15 Å and Li–W 3.21 Å.", "Formation energy: −2.282 eV per atom, from bcc Li (space group Im-3m), bcc W (space group Im-3m) and O₂ molecules.", "Magnetism: no moments survive from a start with parallel spins.", "Band gap (PBEsol): 5.15 eV, indirect, from Γ to a point near k = (0.04, 0.95, 0). The least direct gap is 5.20 eV, at a point near k = (0.02, 0.87, 0). Here k is in the reciprocal axes of the conventional cell."]}, "run_times": {"this_calculation": ["The learned potential PET-MAD, first guess at the structure, which DFT may not use (42 atoms): 15 s on 4 vCPUs (AMD EPYC).", "PBEsol single point, 2 runs (42 atoms): 14 s (3×3×3 k-mesh, spin-polarised) and 16 s (80 k-points) on 16 vCPUs (AMD EPYC).", "PBEsol relaxation (42 atoms, 3×3×3 k-mesh, 5 steps): 13 s on 16 vCPUs (AMD EPYC).", "PBEsol single point with band energies, 3 runs (42 atoms, 3×3×3 k-mesh): from 6 s (bands at 23 k-points) to 16 s (bands at 48 k-points) on 16 vCPUs (AMD EPYC), summing to 32 s.", "Together these used 21 vCPU-minutes."]}}